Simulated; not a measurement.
{"formula": "RbGaHfBr6", "space_group": "P-31c", "property": "refractive index and optical absorption", "method": {"name": "r²SCAN+rVV10 by independent particles, moved to HSE06's gap, without excitons, local fields, phonons or spin–orbit coupling", "program": "dft", "known_error": "In our tests on 54 crystals with direct gaps over 1.2 eV, it missed the refractive index measured below the gap by 3% on average, while Abbe numbers were about a quarter too high, and absorption near the edge was often only half the measured."}, "notes": ["The onsets share the error of HSE06's gap. In our tests on 31 oxides and halides of Zn, Cd, Ga, In, Ge, Sn or Sb, HSE06's gap was nearly always narrower than the measured one, by 0.55 eV on average.", "Coordinates of k are in the reciprocal axes of the conventional cell.", "The remaining notes are on the crystal's structure and ground state.", "The gap of a halide in r²SCAN+rVV10 is typically 25 to 35% too narrow, by our tests.", "With spin–orbit coupling a gap in r²SCAN+rVV10 is usually too narrow, so it needn't be nearer the real one than the gap without."], "caution": "Some of these results are doubtful; see the notes after them.", "structure": {"cell": {"a": 7.555, "c": 13.275}, "sites": [["Rb", "2b", 0, 0, 0], ["Ga", "2c", "1/3", "2/3", 0.25], ["Hf", "2d", "2/3", "1/3", 0.25], ["Br", "12i", 0.0434, 0.3936, 0.6359]], "relaxed_in": "r²SCAN+rVV10", "starting_structure": "a calculated one from the Alexandria database"}, "values": {"refractive_index_at_long_wavelengths": 1.94, "electronic_permittivity": 3.76, "refractive_index_at_589_nm": 2.04, "refractive_index_at_589_nm_by_polarisation": {"across c": 2.09, "along c": 1.92}, "birefringence_at_long_wavelengths": 0.114, "birefringence_at_589_nm": 0.17, "abbe_number": 11, "onset_of_direct_absorption_at_1_per_μm_eV": 3.56, "onset_above_band_gap_eV": 0.01, "onset_of_direct_absorption_at_10_per_μm_eV": 3.56, "direct_absorption_at_589_nm_per_μm": 0, "efficiency_of_an_ideal_solar_cell_0.5_μm_thick_by_direct_absorption_percent": 1.0}, "ground_state": {"method": "r²SCAN+rVV10", "program": "dft", "energy_above_hull_meV_per_atom": 72, "magnetic_order": "none"}, "notes_on_the_results": {"notes": ["Every transition is moved up by 0.62 eV, which makes the least direct gap 3.56 eV, as in HSE06. That is also its band gap, to within 0.02 eV.", "The transition across r²SCAN+rVV10's least direct gap, at a point near k = (0.39, −0.19, 0.11), is allowed: its Kane energy 2|p|²/m is 1.31 eV, as a mean over polarisations (2.0 across c and 0.00 along c). That is summed over the 2 transitions within about 0.03 eV of the lowest.", "Some polarisation reaches 1 per μm at 3.56 eV, but from 4.05 to 4.56 eV none does, and only at 4.59 eV do they all. By axis, it is first reached at 3.56 eV across c and 4.57 eV along c. In between, the strongest absorption falls back to 0.00 per μm, at 4.33 eV.", "Up to 11 eV, the mean ε₂, smoothed by 0.1 eV, has 6 peaks, of which the lowest in energy and the most prominent are 6.8 at 3.7 eV, 5.3 at 5.5 eV, 3.6 at 6.2 eV and 4.4 at 7.8 eV.", "Spin–orbit coupling, which is left out, narrows the least direct gap by 0.10 eV, and may move the onsets by as much.", "A weaker band lies below the main absorption, and the onset at 1 per μm may be either's."]}, "run_times": {"this_property": ["HSE06 single point with band energies (18 atoms, 18 k-points, bands at 5 k-points): 48 s on 32 vCPUs (Intel Xeon).", "r²SCAN+rVV10 single point with independent-particle optics (18 atoms, 48 k-points, 211 bands, k·p interpolation between the k-points): 1.7 min on 4 vCPUs (Intel Xeon).", "r²SCAN+rVV10 single point with independent-particle optics (18 atoms, 48 k-points, 1 k-point for the optics, 54 empty bands): 57 s on 4 vCPUs (Intel Xeon).", "Together these used 36 vCPU-minutes."]}}